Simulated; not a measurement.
{"formula": "HfTa5", "space_group": "Cmmm", "property": "Bader charges", "method": {"name": "r²SCAN, with Bader's analysis of the density", "program": "our DFT code", "known_error": "In our tests on over 100 crystals, our DFT code's and VASP's mean charges of an element differed by 0.01 e in the median, and by about 0.3 e at most, in perchlorates, where our DFT code's match a calculation with all the electrons."}, "notes": ["Sites are numbered by element in the order of the structure's list, and are given only where an element's atoms differ by 0.05 e or more.", "A Bader charge is not an oxidation state: in a salt it's usually smaller, and in an alloy it also counts how the atoms share the space.", "Our own script averages the atoms' charges, and gives any maximum of the density on a bond between two like atoms of a non-metal or metalloid to those atoms.", "Electrons between the atoms, as in an electride, count as an atom's unless the density has a maximum there.", "The values leave out spin–orbit coupling."], "structure": {"cell": {"a": 4.741, "b": 14.142, "c": 3.342}, "sites": [["Hf", "2a", 0, 0, 0], ["Ta", "2c", 0.5, 0, 0.5], ["Ta", "4i", 0, 0.3361, 0], ["Ta", "4j", 0, 0.1753, 0.5]], "relaxed_in": "r²SCAN", "starting_structure": "a calculated one from the Alexandria database"}, "values": {"mean_charges_e": {"Hf": 0.91, "Ta": -0.18}, "charges_of_unlike_sites_e": {"Ta1": -0.43, "Ta2": -0.12, "Ta3": -0.12}, "mean_basin_volumes_Å3": {"Hf": 15.6, "Ta": 19.3}}, "ground_state": {"method": "r²SCAN", "program": "our DFT code", "energy_above_hull_meV_per_atom": 79, "magnetic_order": "none"}, "run_times": {"this_property": ["Our DFT code, r²SCAN single point with Bader charges (6 atoms, 768 k-points): 41 s on 4 vCPUs (AMD EPYC)."]}}